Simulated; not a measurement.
{"formula": "Gd4Al4O11", "space_group": "Pm", "property": "electronic permittivity and Born charges", "method": {"name": "HSE06 perturbation theory, with the ions held, on the structure from r²SCAN, in its magnetic order", "program": "dft", "known_error": "In our tests of HSE06 on 15 magnetic insulators, beside four in which it gave no value or didn't finish, the electronic permittivity was typically 6% from the measured one, and no crystal's mean error was much over 10%, except in two compounds of Eu, whose values were 20 and 51% too high."}, "notes": ["The indices and the reflectance, at normal incidence, hold well below the gap and above the vibrations, and the polarisability is by Clausius and Mossotti's relation. A single permittivity is a mean over directions, and the single index and the reflectance follow from the mean electronic permittivity. The principal indices are listed lowest first, and the birefringence is their spread.", "Tensors have x along a and y in the plane of a and b, and a Born tensor is that of the atom at its site's listed position, with a row for each direction of the field. An element's sites are numbered in the structure's order.", "The structure's stability wasn't tested in HSE06.", "The remaining notes are on the crystal's structure and ground state.", "The gap in r²SCAN is typically 20 to 30% too narrow, by our tests.", "r²SCAN can choose the wrong magnetic order, or give one to a crystal that really has none."], "caution": "Some of these results are doubtful; see the notes after them.", "structure": {"cell": {"a": 5.243, "b": 7.415, "c": 5.298, "beta": 90.17}, "sites": [["Gd", "1a", 0, 0, 0], ["Gd", "1a", 0.4848, 0, 0.5013], ["Gd", "1b", 0.4994, 0.5, 0.5746], ["Gd", "1b", 0.9855, 0.5, 0.0781], ["Al", "2c", 0.4931, 0.2511, 0.0383], ["Al", "2c", 0.9919, 0.2515, 0.5392], ["O", "1a", 0.5633, 0, 0.0547], ["O", "1a", 0.9211, 0, 0.5516], ["O", "1b", 0.422, 0.5, 0.0233], ["O", "2c", 0.2094, 0.2144, 0.2553], ["O", "2c", 0.2766, 0.2126, 0.7536], ["O", "2c", 0.7098, 0.2891, 0.3228], ["O", "2c", 0.7767, 0.2862, 0.823]], "relaxed_in": "r²SCAN", "starting_structure": "a calculated one from the Open Quantum Materials Database"}, "values": {"electronic_permittivity": 4.83, "refractive_index": 2.2, "principal_refractive_indices": [2.109, 2.214, 2.269], "birefringence": 0.16, "reflectance_below_the_gap": 0.14, "electronic_polarisability_Å3_per_formula_unit": 27.6, "electronic_permittivity_tensor": [[5.01, 0, 0.12], [0, 4.45, 0], [0.12, 0, 5.04]], "born_charges_e": [{"site": "Gd1", "mean": 4.23, "tensor": [[4.02, 0, 0.19], [0, 4.4, 0], [0.03, 0, 4.26]]}, {"site": "Gd2", "mean": 4.19, "tensor": [[4.38, 0, -0.3], [0, 4.4, 0], [-0.01, 0, 3.78]]}, {"site": "Gd3", "mean": 3.8, "tensor": [[4.6, 0, -0.28], [0, 3.29, 0], [0.03, 0, 3.51]]}, {"site": "Gd4", "mean": 3.87, "tensor": [[3.68, 0, 0.19], [0, 3.2, 0], [0.18, 0, 4.71]]}, {"site": "Al1", "mean": 3.13, "tensor": [[3.2, -0.12, 0.09], [0.11, 2.93, 0.03], [0.11, -0.07, 3.25]]}, {"site": "Al2", "mean": 2.67, "tensor": [[2.47, 0.26, -0.07], [0, 3.28, -0.07], [-0.22, -0.16, 2.27]]}, {"site": "O1", "mean": -2.55, "tensor": [[-2.55, 0, 0.21], [0, -2.72, 0], [0.2, 0, -2.37]]}, {"site": "O2", "mean": -2.38, "tensor": [[-2.39, 0, -0.23], [0, -2.57, 0], [-0.11, 0, -2.18]]}, {"site": "O3", "mean": -2.37, "tensor": [[-2.47, 0, 0.22], [0, -2.16, 0], [0.12, 0, -2.49]]}, {"site": "O4", "mean": -2.55, "tensor": [[-2.39, 0.25, 0.11], [0.21, -2.73, -0.39], [0.14, -0.4, -2.54]]}, {"site": "O5", "mean": -2.52, "tensor": [[-2.44, 0.12, -0.11], [0.17, -2.65, 0.14], [-0.22, 0.38, -2.47]]}, {"site": "O6", "mean": -2.55, "tensor": [[-2.87, -0.44, -0.26], [-0.4, -2.38, -0.25], [-0.31, -0.18, -2.42]]}, {"site": "O7", "mean": -2.56, "tensor": [[-2.62, -0.07, 0.24], [-0.12, -2.36, 0.17], [0.29, 0.16, -2.71]]}]}, "ground_state": {"method": "r²SCAN", "program": "dft", "energy_above_hull_meV_per_atom": 75, "magnetic_order": "ferrimagnetic"}, "notes_on_the_results": {"notes": ["Those differ slightly, which adds to the error of any difference between the runs, and can by itself fail a check.", "The field's first k-mesh was too coarse, so HSE06's response is from a finer one.", "Where the gap without exact exchange is narrow or closed, as it is here, HSE06's electronic permittivity can be far off.", "The remaining notes are on the crystal's structure and ground state.", "Its opposed Gd moments are equal, as in an antiferromagnet, and it counts as ferrimagnetic only because no symmetry relates their sites."]}, "run_times": {"this_property": ["HSE06 single point (19 atoms, 36 k-points, spin-polarised): 59 s on 16 vCPUs (AMD EPYC).", "HSE06 DFPT permittivity and Born charges with their ground state (19 atoms, 36 k-points, spin-polarised): 30 min on 32 vCPUs (AMD EPYC).", "PBEsol single point (19 atoms, 54 k-points, spin-polarised): 28 s on 4 vCPUs (AMD EPYC).", "PBEsol single point (19 atoms, 200 k-points, spin-polarised): 25 s on 16 vCPUs (AMD EPYC).", "PBEsol single point with band energies, 2 runs (19 atoms, 200 k-points, spin-polarised): 31 s (bands at 30 k-points) and 64 s (bands at 189 k-points) on 16 vCPUs (AMD EPYC).", "HSE06 DFPT permittivity and Born charges with their ground state (19 atoms, 180 k-points, further k-points of its own for the field's response, spin-polarised): 28 min on 32 vCPUs (AMD EPYC).", "Together these used 32 vCPU-hours."]}}